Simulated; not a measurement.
{"step": "CHCHCH* → C2H2* + CH*", "face": "θ-CuAl₂(001)", "about": "Part of a network of reactions for the thermal atomic layer deposition of CuAl2 on itself. The slab was cut from the crystal at rev-vdW-DF2's lattice (a = 6.044, c = 4.870 Å), and is 7.1 Å thick, with its lowest 55% of atoms held and Al outermost. In rev-vdW-DF2 it had the lowest surface energy of 29 endings of 9 low-index faces that aren't polar, each in its smallest cell, at chemical potentials midway between those of the film's equilibria with its two neighbouring solids. In rev-vdW-DF2's tests of this slab with Cl, CO and an adatom, a finer k-mesh than the energies' moved an energy of adsorption by up to 0.07 eV (5.8%), a wider cell (where the site was the same) by 0.02 eV (1.8%), and more held layers by 0.10 eV (8.0%), where the percentages are of those energies' mean size. The film is taken to be this form of the crystal, though it may grow in another, or be amorphous.", "method": "Plane-wave PAW DFT in our DFT code. rev-vdW-DF2 made the structures and vibrations, from starts that learned potentials proposed, and r²SCAN+rVV10, optB88-vdW and RPBE are single points on those structures. optB88-vdW is close kin to rev-vdW-DF2, so their agreement shows little, and RPBE has no dispersion, so it binds large fragments too weakly. A star marks what is adsorbed. Each fragment is alone in its cell on a clean face, where a film that grows is crowded and rough. Energies are electronic, with no zero-point energy unless they say so. The slab is Al64Cu24, with its lowest 48 atoms held, in a cell of 1.46 nm² by 25 Å, with a dipole correction. Its k-mesh is 3×3 for structures and 3×3 for energies, which are extrapolated from a Gaussian smearing of 0.2 eV. Each energy had a search for lower electronic states. rev-vdW-DF2's also tested for a magnet, and the other methods have spin only where it found one. Wavenumbers are with the slab held still, so by the reduced mass the stretch of a bond to one of its atoms is too low, by up to about half where that atom is much the lighter. Reactants and products are each at their lowest found, and apart, from runs that aren't among those timed here. Atoms count as bonded within 1.22 times the sum of their covalent radii plus 0.1 Å, and hollows of different stacking aren't told apart.", "search": "The learned potential PET-MAD began 18 scans and 40 guesses with the bonds half made, and refined the lowest, which it also tried at 24 other places. Another learned potential climbed from 32 copies of the lowest tops. DFT tried 3 of the lowest paths, and a lower one may exist. Moves between sites and conformers are taken to be faster than the step. One calculator jumped between all these structures, which is the likely cause of any warning on its trajectory's energy.", "known_errors": ["Against 15 barriers of small molecules on Ru, Rh, Ir and NiAl, derived from measurements (three are those of functionals that match molecular beams, one of them RPBE), the mean absolute error was 0.41 eV (46% of the mean size) in rev-vdW-DF2, 0.50 (55%) in r²SCAN+rVV10, 0.35 (39%) in optB88-vdW and 0.16 (18%) in RPBE. On average rev-vdW-DF2 put the 7 from the gas 0.56 eV (77%) too low, the 5 splittings on the surface 0.29 eV (31%) too low and the 3 recombinations 0.28 eV (22%) too high. In rev-vdW-DF2, 29 differences between them of over 0.2 eV (0.87 on average) were 58% off, and 86% had the right sign. So rev-vdW-DF2 missed our pass mark (0.2 eV and 25%, with differences under 50% off and 85% right in sign). RPBE met it. Trends between faces are barely tested. No measured case had a halogen, a precursor or a large ligand, or was on Mo or a silicide.", "A random 162 steps were searched again on PET-MAD alone, about three times as hard and from another seed. In rev-vdW-DF2 its top was over 0.1 eV lower (about 14% of a typical barrier) in 24, and that much higher in 11. Only 10 of the lower ones were converged saddles that lead to the products, and those were at most 0.5 eV lower.", "As a test of the program alone, VASP made r²SCAN+rVV10 single points on the same structures for 1099 steps of smaller fragments without spin. Its barriers differed from our DFT code's by a mean 0.004 eV (0.6% of their mean size), and by at most 0.03."], "outcome": "The top is a saddle that was converged on DFT's forces, with a negative curvature along its mode. DFT relaxations from its two sides gave the structures before and after it. Those could stop at 0.05 eV/Å, so either may be a shelf and no true minimum.", "top_above_the_reactants_eV": {"rev-vdW-DF2": 1.59, "r²SCAN+rVV10": 1.55, "optB88-vdW": 1.61, "RPBE": 1.75, "range": "0.20 eV, 12% of their mean size (0.06 eV without RPBE)"}, "reaction_energy_eV": {"rev-vdW-DF2": 0.09, "r²SCAN+rVV10": -0.09, "optB88-vdW": 0.07, "RPBE": 0.09, "range": "0.18 eV, of values near zero (0.18 eV without RPBE)", "signs": "differ"}, "rates": {"about": "By transition-state theory, at kT/h over the highest in free energy of the top and the two sides, with no tunnelling, diffusion or count of equivalent paths. Where two fragments meet, a constant is per site, and is to be multiplied by both coverages. The adsorbate's atoms vibrate harmonically on a rigid slab, with imaginary modes and those under 50 cm⁻¹ raised to that, which understates the entropy of what is loosely bound.", "°C": [200, 300, 400], "forward": {"rev-vdW-DF2_zero_point_change_to_the_top_eV": -0.1, "rev-vdW-DF2_prefactor_over_the_top_at_300_°C_per_s": "4.4e+12", "log10_rate_constant_per_s": {"rev-vdW-DF2": [-3.3, -0.5, 1.5], "r²SCAN+rVV10": [-2.9, -0.1, 1.8], "optB88-vdW": [-3.5, -0.6, 1.4], "RPBE": [-5.0, -1.9, 0.3], "range": [2.1, 1.8, 1.5], "range_without_RPBE": [0.6, 0.5, 0.4]}}, "backward": {"rev-vdW-DF2_zero_point_change_to_the_top_eV": -0.02, "rev-vdW-DF2_prefactor_over_the_top_at_300_°C_per_s": "4.6e+12", "log10_rate_constant_per_s": {"rev-vdW-DF2": [-3.2, -0.4, 1.6], "r²SCAN+rVV10": [-4.7, -1.6, 0.5], "optB88-vdW": [-3.5, -0.7, 1.3], "RPBE": [-4.9, -1.8, 0.4], "range": [1.7, 1.4, 1.2], "range_without_RPBE": [1.5, 1.2, 1.1]}}}, "in_rev-vdW-DF2": {"apart": {"CHCHCH*": "C to 2 Al (×2)", "CH*": "C to 3 Al", "C2H2*": "C to 2 Al (×2)"}, "along_the_path": {"before": {"eV_against_the_top_on_the_structures_mesh": -0.48, "parting_C1–C3_Å": 1.57, "bonded": "C to 2 Al and 1 Cu; C to 2 Al (×2)"}, "top": {"eV_against_the_top_on_the_structures_mesh": 0.0, "parting_C1–C3_Å": 2.13, "bonded": "C to 2 Al and 1 Cu; C to 2 Al (×2)"}, "after": {"eV_against_the_top_on_the_structures_mesh": -0.62, "parting_C1–C3_Å": 3.11, "bonded": "C to 2 Al and 1 Cu; C to 2 Al (×2)"}}, "at_the_top": {"bonds_to_the_slab_Å": {"C1–Al(s)": [1.98, 1.98], "C1–Cu(s)": [2.2], "C3–Al(s)": [1.99, 2.33], "C5–Al(s)": [2.0, 2.06]}, "own_bonds_Å": {"C1–H2": 1.11, "C3–H4": 1.1, "C3–C5": 1.46, "C5–H6": 1.1}, "bader_charge_e": -3.29, "bader_charges_e": {"C1": -1.46, "H2": 0.01, "C3": -0.71, "H4": 0.03, "C5": -1.17, "H6": 0.01}, "work_function_eV": {"clean": 4.06, "with_it": 4.0}, "d_band_centre_of_the_bonded_atoms_when_clean_eV": -3.8, "largest_move_of_a_slab_atom_Å": 0.67, "wavenumbers_cm-1": "336i 217 281 368 419 459 516 609 660 765 806 896 987 1055 1175 2903 2943 2982", "structure_Å": "C1 0.00 0.00 0.92; H2 0.13 -0.56 1.87; C3 0.10 2.02 1.60; H4 -0.45 1.75 2.51; C5 1.50 2.42 1.73; H6 1.97 2.27 2.72; Cu(s) 0.35 -1.17 -0.91; Al(s) 1.74 0.82 0.45; Al(s) -1.81 -0.16 0.14; Al(s) -0.86 2.89 0.09; Al(s) 2.24 3.71 0.40"}}, "run_times": ["a search for a fragment's poses with the learned potential PET-MAD (94 atoms): 658 s on 16 vCPUs (AMD EPYC).", "a search for a step's saddles with the learned potential PET-MAD (94 atoms): 345 s on 16 vCPUs (AMD EPYC).", "rev-vdW-DF2 search for a saddle and its ends in our DFT code, with the learned potential PET-MAD choosing the steps (94 atoms): 816 s on 16 vCPUs (AMD EPYC).", "rev-vdW-DF2 relaxation of a slab in our DFT code (88 atoms): 45 s on 16 vCPUs (AMD EPYC).", "rev-vdW-DF2 single point on a slab in our DFT code, with a search for lower electronic states, 3 runs (88 to 94 atoms): 29 to 725 s each on 16 vCPUs (AMD EPYC, Intel Xeon).", "r²SCAN+rVV10 single point on a slab in our DFT code, with a search for lower electronic states, 2 runs (88 to 94 atoms): 112 to 228 s each on 16 vCPUs (AMD EPYC, Intel Xeon).", "optB88-vdW single point on a slab in our DFT code, with a search for lower electronic states, 2 runs (88 to 94 atoms): 32 to 85 s each on 16 vCPUs (AMD EPYC).", "RPBE single point on a slab in our DFT code, with a search for lower electronic states, 2 runs (88 to 94 atoms): 34 to 42 s each on 16 vCPUs (AMD EPYC).", "searches for saddles and their ends with a learned potential, and not DFT (94 atoms): 23 s on one shared H100.", "rev-vdW-DF2 force constants of an adsorbate by finite differences in our DFT code (94 atoms): 813 s on 16 vCPUs (AMD EPYC)."]}